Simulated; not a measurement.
{"formula": "Ti3B4", "space_group": "Immm", "property": "dilute substitutional solute", "of": {"solute": "O", "on_the_site_of": "B"}, "method": {"name": "r²SCAN supercell, relaxed in a fixed cell and corrected for its strain", "program": "dft", "known_error": "In pure non-magnetic metals, plain r²SCAN missed 22 measured heats of solution by 0.13 eV on average and up to 0.5, 32 changes of volume by 0.6 Å³ and up to 3.8, with transition metals' the worst, and 18 bindings with a vacancy by 0.07 eV and up to 0.2, and all three heats at saturation were 0.3 to 0.7 eV too high; no compound was checked."}, "notes": ["One atom of O took the place of one of B in a supercell of 105 atoms that repeats every 9.8 Å, and the atoms were relaxed in the fixed cell. Each of two unlike sites was calculated.", "An element's sites are numbered in the order in which the structure lists them."], "values": {"replaces": "B", "site": ["B", "4j", 0.5, 0, 0.3683], "heat_of_solution_from_its_element_eV": -2.8, "chemical_potential_of_the_replaced_atom_for_that_heat_from_its_element_eV": -1.59, "heat_of_solution_at_saturation_eV": 2.67, "change_of_volume_Å3_per_solute_atom": 2.5}, "structure": {"cell": {"a": 3.033, "b": 3.256, "c": 13.721}, "sites": [["Ti", "2a", 0, 0, 0], ["Ti", "4j", 0.5, 0, 0.1852], ["B", "4i", 0, 0, 0.4357], ["B", "4j", 0.5, 0, 0.3683]], "relaxed_in": "r²SCAN", "starting_structure": "a calculated one from the Materials Project"}, "ground_state": {"method": "r²SCAN", "program": "dft", "energy_above_hull_meV_per_atom": 0, "magnetic_order": "none"}, "notes_on_the_results": {"notes": ["Its heat of solution on B2 is −2.80 eV, counted from O₂ molecules, so dissolving it gives off heat. That is for the growth of the host that favours the solute most, with a chemical potential, counted from the element at 0 K, of −1.59 eV for B, in equilibrium with solid TiB from the Materials Project. The heat would be −0.62 eV on B1. At saturation the heat on B2 is 2.67 eV, with chemical potentials, counted from the elements at 0 K, of −5.42 eV for O and −1.54 eV for B, in equilibrium with solid TiB₂ from the Materials Project and solid Ti₂O from the Materials Project. The higher the heat at saturation, the less dissolves there. The other elements' sites weren't calculated, and may be cheaper.", "With the O on B2, relaxing moves the nearest atoms: 2 B by 0.15 Å outwards. The O ends 0.88 Å off the site, and as nearest neighbours has 5 Ti at 1.84 to 2.12 Å. By the cell's stress and the host's bulk modulus, each atom of O would swell the crystal by 2.5 Å³, or 26% of a mean atom's volume. This state has no moments, and no run started with one on the solute.", "On B1 the O would change the volume by +1.7 Å³, and has 3 B at 1.51 to 2.35 Å and 4 Ti at 2.31 Å.", "No site between the atoms was calculated. Each cell was relaxed again after the O had been pushed 0.3 Å off its place, so that no symmetry could hold it. That gained no more than 0.02 eV. A lower form may still have been missed. Zero-point motion and the entropy of vibrations are left out."]}, "run_times": {"this_property": ["Choice of a supercell: 2 s on 16 vCPUs (Intel Xeon).", "r²SCAN single point, 7 runs: from 14 s (7 atoms, 2,160 k-points) to 2.6 min (105 atoms, 144 k-points) on 16 vCPUs (AMD EPYC), summing to 8.8 min.", "r²SCAN relaxation in a fixed cell, 6 runs (105 atoms, 3×3×3 k-mesh): from 58 s (4 steps) to 2.5 min (6 steps) on 16 vCPUs (AMD EPYC), summing to 10 min.", "Together these used 5.0 vCPU-hours.", "Its runs, timed or not, include those on the perfect crystal, but not any shared ones behind its elements' energies and its competing phases."]}}